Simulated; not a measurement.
{"material": "amorphous Hf₆₃Si₂₀La₁₇ oxide", "family": "amorphous high-κ oxides", "design": {"base": "Hf", "second": "La", "second_percent": 17, "third": "Si", "third_percent": 20, "fourth": null, "fourth_percent": 0, "nitrogen": 0}, "nominal_atomic_percent": {"Hf": 21.61, "La": 5.83, "O": 65.69, "Si": 6.86}, "method": "One cell of this glass, which learned potentials quenched from the melt and DFT then relaxed. One cell's values scatter about the glass's. Springs kept the hot anions from pairing. So fast a quench leaves more disorder than a real glass has, and the composition may really crystallise or unmix. VASP then calculated the cells in r²SCAN+rVV10 at one k-point, without spin. A cell counts as relaxed if no force is over 0.15 eV/Å. A learned potential proposes how the ions follow a strain or a field, and directions in which it slides are pinned. That can leave one cell's modulus a fifth too high. The moduli are Voigt's averages, an upper bound. Neighbours are counted within 1.32 times the cation's usual distance to its three nearest anions, and their means are over the cations. The mean bond length averages each kind of bond's median. The formation energy is from the elements' crystals and molecules, whose runs had their own cutoff and k-meshes, with no correction. The electrons' responses are plain r²SCAN's. The spectrum is of independent electrons on a finer mesh, with the empty bands raised by HSE06's shift. Tauc's line is fitted where α is 30,000 to 200,000 per cm, and no gap is given where it ends well below the cells' lowest transitions. The index is at 633 nm, from ε∞ in a finite field, with that spectrum's dispersion.", "check_against_measurements": {"summary": "Against measurements on dense films and bulk glasses of oxides and oxynitrides, this method's mean error, and its root-mean-square error in a change, were: density 1% low and 5% (45 cases); Young's modulus 18% low and 21% (29 cases); index 1% high and 3% (34 cases); dielectric constant κ 3% low and 37% (76 cases); Tauc gap 13% low and 23% (31 cases, and 1 with no value). Over amorphous materials of all sorts, they were 1% high and 2% for 50 bond lengths, and 1% high and 13% for 53 coordination numbers. No formation energy or thermal conductivity was compared.", "properties": {"density": {"bar": "met", "least_change_taken_as_resolved": "12%"}, "Young's modulus": {"bar": "missed, with an error in a change of 21% (23% among films), against a bar of 11% and 64% for predicting no change", "least_change_taken_as_resolved": "26%"}, "refractive index": {"bar": "missed, with an error in a change of 4.1% among films, against a bar of 3.5% and 19% for predicting no change", "least_change_taken_as_resolved": "7%"}, "dielectric constant κ": {"bar": "missed, with an error in a change of 37% (45% among films), against a bar of 15% and 90% for predicting no change", "least_change_taken_as_resolved": "57%"}, "Tauc gap": {"bar": "missed, with an error in a change of 23%, against a bar of 9% and 39% for predicting no change", "least_change_taken_as_resolved": "26%"}, "mean bond length": {"bar": "missed, with an error in a change of 2.7% among films, against a bar of 2% and 22% for predicting no change", "least_change_taken_as_resolved": "4%"}, "mean coordination number": {"bar": "missed, with an error in a change of 13% (15% among films), against a bar of 10% and 69% for predicting no change", "least_change_taken_as_resolved": "17%"}}}, "atoms_in_the_cell": {"Hf": 22, "La": 6, "O": 67, "Si": 7}, "density_g_per_cm3": 7.6, "youngs_modulus_gpa": 115.427, "mean_coordination": 6.171, "mean_bond_length_angstrom": 2.145, "formation_energy_ev_per_atom": -3.585, "static_dielectric_constant": 18.452, "refractive_index": 1.99, "tauc_gap_ev": 5.611, "bulk_modulus_gpa": 106.483, "shear_modulus_gpa": 43.745, "electronic_dielectric_constant": 3.86, "hse06_gap_between_levels_at_gamma_ev": 5.48, "failures": [], "structure_from_the_learned_potential": {"cubic_cell_side_angstrom": 10.984, "positions_angstrom": {"Hf": [[7.206, 1.489, 4.782], [10.939, 1.431, 0.049], [8.58, 10.142, 10.717], [1.98, 0.137, 4.36], [5.028, 6.687, 6.965], [8.011, 2.19, 8.519], [7.966, 10.103, 7.285], [6.789, 4.333, 6.236], [4.33, 2.816, 3.337], [3.81, 7.598, 0.106], [5.814, 4.604, 9.501], [7.674, 7.452, 4.455], [9.587, 10.807, 3.234], [2.857, 10.461, 0.917], [5.639, 10.024, 9.889], [0.699, 2.985, 3.185], [1.603, 5.605, 6.244], [9.675, 7.35, 7.022], [3.118, 4.544, 0.768], [0.23, 10.901, 8.074], [7.565, 7.133, 10.078], [9.799, 4.432, 5.27]], "La": [[0.262, 7.555, 0.187], [10.291, 4.525, 9.011], [5.935, 10.036, 2.748], [4.028, 6.757, 3.6], [8.212, 3.373, 1.28], [4.342, 1.772, 6.607]], "O": [[4.694, 0.661, 10.915], [8.018, 1.139, 2.945], [0.676, 1.913, 8.969], [9.294, 2.634, 10.134], [1.018, 7.388, 7.332], [7.523, 9.024, 9.065], [8.292, 6.291, 2.906], [10.27, 10.831, 9.823], [1.727, 7.241, 4.539], [0.52, 0.937, 3.23], [5.399, 1.105, 4.004], [1.798, 1.017, 0.37], [7.937, 8.251, 6.393], [9.297, 0.804, 7.518], [3.716, 9.465, 10.28], [10.585, 5.46, 6.877], [7.321, 0.353, 9.057], [9.877, 5.544, 0.792], [10.093, 7.376, 4.971], [1.643, 9.671, 8.544], [5.684, 2.406, 1.704], [10.475, 2.561, 4.785], [9.997, 9.345, 7.451], [2.145, 7.294, 9.698], [1.624, 4.168, 7.767], [0.398, 9.517, 3.964], [6.844, 10.437, 0.592], [7.635, 4.186, 8.285], [10.094, 4.573, 3.178], [4.404, 4.73, 2.469], [5.233, 3.468, 4.982], [6.044, 7.906, 3.466], [2.457, 3.187, 2.209], [9.335, 6.709, 8.951], [6.049, 6.12, 5.377], [1.699, 3.856, 10.297], [3.245, 2.177, 8.463], [6.753, 2.245, 6.832], [5.131, 4.54, 7.555], [6.263, 6.542, 8.586], [5.002, 10.379, 7.91], [2.76, 2.007, 4.586], [3.212, 10.443, 5.973], [5.093, 8.489, 5.912], [4.378, 3.331, 10.608], [1.395, 9.221, 0.918], [1.004, 4.52, 4.748], [9.721, 0.077, 1.197], [8.358, 5.746, 5.927], [7.961, 3.451, 4.77], [8.357, 9.26, 3.524], [7.247, 5.271, 10.825], [5.814, 8.096, 10.709], [9.159, 0.559, 5.156], [3.221, 10.859, 2.871], [2.464, 6.365, 1.222], [10.837, 7.183, 2.588], [9.645, 3.012, 6.955], [3.544, 8.2, 7.693], [6.813, 10.795, 5.858], [10.528, 2.745, 1.518], [8.904, 8.283, 0.234], [4.387, 5.744, 10.491], [4.057, 8.597, 1.828], [6.632, 2.601, 10.225], [3.491, 5.939, 5.975], [0.574, 0.803, 6.261]], "Si": [[2.034, 8.141, 8.341], [1.957, 3.001, 8.891], [10.091, 1.593, 6.082], [5.319, 2.126, 0.153], [4.222, 9.49, 6.804], [9.752, 5.938, 2.353], [0.346, 7.89, 4.04]]}}, "structure_relaxed_by_dft": {"cubic_cell_side_angstrom": 10.962, "positions_angstrom": {"Hf": [[7.187, 1.483, 4.785], [10.915, 1.423, 0.046], [8.555, 10.138, 10.684], [1.968, 0.139, 4.354], [5.024, 6.675, 6.948], [7.993, 2.178, 8.493], [7.945, 10.064, 7.266], [6.782, 4.332, 6.222], [4.307, 2.801, 3.329], [3.813, 7.579, 0.1], [5.799, 4.586, 9.484], [7.659, 7.437, 4.442], [9.576, 10.789, 3.227], [2.854, 10.446, 0.908], [5.629, 9.991, 9.867], [0.695, 2.979, 3.18], [1.604, 5.598, 6.222], [9.663, 7.329, 7.017], [3.1, 4.543, 0.769], [0.228, 10.879, 8.055], [7.556, 7.111, 10.075], [9.783, 4.43, 5.258]], "La": [[0.257, 7.574, 0.178], [10.265, 4.518, 9.014], [5.911, 10.029, 2.764], [4.022, 6.745, 3.584], [8.188, 3.354, 1.305], [4.301, 1.818, 6.587]], "O": [[4.678, 0.648, 10.892], [7.989, 1.125, 2.946], [0.664, 1.909, 8.945], [9.272, 2.618, 10.116], [1.024, 7.386, 7.303], [7.498, 8.987, 9.054], [8.28, 6.272, 2.893], [10.27, 10.787, 9.809], [1.726, 7.216, 4.541], [0.504, 0.931, 3.225], [5.374, 1.114, 4.026], [1.804, 1.042, 0.372], [7.916, 8.218, 6.386], [9.279, 0.792, 7.503], [3.697, 9.435, 10.24], [10.575, 5.444, 6.868], [7.334, 0.331, 9.056], [9.876, 5.546, 0.767], [10.071, 7.336, 4.962], [1.653, 9.663, 8.516], [5.682, 2.384, 1.707], [10.449, 2.56, 4.775], [9.971, 9.322, 7.437], [2.14, 7.282, 9.674], [1.645, 4.155, 7.744], [0.401, 9.495, 3.972], [6.82, 10.406, 0.596], [7.626, 4.18, 8.272], [10.081, 4.562, 3.161], [4.391, 4.715, 2.455], [5.213, 3.478, 4.968], [6.038, 7.878, 3.426], [2.448, 3.18, 2.203], [9.337, 6.702, 8.95], [6.053, 6.116, 5.36], [1.675, 3.854, 10.281], [3.247, 2.16, 8.49], [6.73, 2.229, 6.819], [5.115, 4.523, 7.54], [6.257, 6.518, 8.571], [5.034, 10.347, 7.878], [2.738, 2.015, 4.586], [3.2, 10.429, 5.958], [5.075, 8.468, 5.853], [4.363, 3.328, 10.617], [1.342, 9.257, 0.947], [0.996, 4.511, 4.73], [9.672, 0.104, 1.191], [8.346, 5.728, 5.939], [7.943, 3.445, 4.759], [8.36, 9.232, 3.53], [7.223, 5.243, 10.823], [5.808, 8.063, 10.7], [9.143, 0.555, 5.145], [3.222, 10.889, 2.858], [2.468, 6.377, 1.23], [10.821, 7.172, 2.58], [9.609, 3.002, 6.948], [3.559, 8.184, 7.671], [6.804, 10.746, 5.82], [10.496, 2.735, 1.516], [8.883, 8.276, 0.236], [4.368, 5.726, 10.458], [4.033, 8.627, 1.814], [6.601, 2.578, 10.176], [3.497, 5.908, 5.963], [0.583, 0.797, 6.24]], "Si": [[2.046, 8.133, 8.314], [1.95, 2.993, 8.879], [10.076, 1.59, 6.07], [5.307, 2.112, 0.153], [4.233, 9.479, 6.768], [9.743, 5.928, 2.334], [0.345, 7.866, 4.036]]}}, "run_times": ["melt and quench on the learned potential PET-MAD-S 1.6 (with VASP's single points, to correct its pressure), 6 runs (102 atoms): 9,183 to 26,811 s each on 4 vCPUs (AMD EPYC).", "r²SCAN+rVV10 relaxation in VASP, 6 runs (102 atoms): 401 to 1,119 s each on 16 vCPUs (AMD EPYC, Intel Xeon).", "r²SCAN response to a field in VASP, 4 runs (102 atoms): 1,746 to 4,422 s each on 16 vCPUs (AMD EPYC, Intel Xeon).", "r²SCAN+rVV10 force constants in VASP, 4 runs (102 atoms): 699 to 1,296 s each on 16 vCPUs (AMD EPYC, Intel Xeon).", "r²SCAN+rVV10 elastic constants in VASP, 6 runs (102 atoms): 1,712 to 2,315 s each on 16 vCPUs (AMD EPYC, Intel Xeon).", "HSE06 levels in VASP, 4 runs (102 atoms): 267 to 445 s each on 16 vCPUs (AMD EPYC).", "r²SCAN optical spectrum in VASP, 4 runs (102 atoms): 586 to 1,234 s each on 16 vCPUs (AMD EPYC, Intel Xeon)."]}